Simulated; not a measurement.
{"formula": "LiInI4", "space_group": "P2_1/c", "property": "refractive index and optical absorption", "method": {"name": "r²SCAN+rVV10 by independent particles, moved to HSE06's gap, without excitons, local fields, phonons or spin–orbit coupling", "program": "dft", "known_error": "In our tests on 54 crystals with direct gaps over 1.2 eV, it missed the refractive index measured below the gap by 3% on average, while Abbe numbers were about a quarter too high, and absorption near the edge was often only half the measured."}, "notes": ["If p, d or f levels of I form a band edge, spin–orbit coupling mixes them, which can shrink the spread between polarisations.", "The onsets share the error of HSE06's gap. In our tests on 31 oxides and halides of Zn, Cd, Ga, In, Ge, Sn or Sb, HSE06's gap was nearly always narrower than the measured one, by 0.55 eV on average.", "The remaining notes are on the crystal's structure and ground state.", "The gap of a halide in r²SCAN+rVV10 is typically 25 to 35% too narrow, by our tests.", "With spin–orbit coupling a gap in r²SCAN+rVV10 is usually too narrow, so it needn't be nearer the real one than the gap without."], "caution": "Some of these results are doubtful; see the notes after them.", "structure": {"cell": {"a": 8.254, "b": 7.372, "c": 14.922, "beta": 92.67}, "sites": [["Li", "4e", 0.141, 0.0133, 0.3759], ["In", "4e", 0.3055, 0.1728, 0.6003], ["I", "4e", 0.0557, 0.1708, 0.1898], ["I", "4e", 0.1797, 0.6675, 0.0612], ["I", "4e", 0.3191, 0.169, 0.9359], ["I", "4e", 0.4134, 0.68, 0.7985]], "relaxed_in": "r²SCAN+rVV10", "starting_structure": "a measured one from the Crystallography Open Database"}, "values": {"refractive_index_at_long_wavelengths": 2.09, "electronic_permittivity": 4.35, "refractive_index_at_589_nm": 2.19, "refractive_index_at_589_nm_by_polarisation": {"along b": 2.14, "at 34° from c": 2.18, "at 36° from a": 2.24}, "birefringence_at_long_wavelengths": 0.084, "birefringence_at_589_nm": 0.102, "abbe_number": 13, "onset_of_direct_absorption_at_1_per_μm_eV": 3.23, "onset_above_band_gap_eV": 0.04, "onset_of_direct_absorption_at_10_per_μm_eV": 3.64, "direct_absorption_at_589_nm_per_μm": 0, "efficiency_of_an_ideal_solar_cell_0.5_μm_thick_by_direct_absorption_percent": 2.6}, "ground_state": {"method": "r²SCAN+rVV10", "program": "dft", "energy_above_hull_meV_per_atom": 0, "magnetic_order": "none"}, "notes_on_the_results": {"notes": ["Every transition is moved up by 0.56 eV, which makes the least direct gap 3.19 eV, as in HSE06. That is also its band gap.", "The transition across r²SCAN+rVV10's least direct gap, at Γ, is allowed: its Kane energy 2|p|²/m is 1.02 eV, as a mean over polarisations. Another strong transition lies only 0.08 eV higher, and isn't counted.", "Some polarisation reaches 1 per μm at 3.20 eV, and at 3.31 eV all of them do, a spread of 0.11 eV. The first polarisation lies along b and the last nearly perpendicular to the ab plane, 90° apart.", "Up to 10 eV, the mean ε₂, smoothed by 0.1 eV, has peaks of 3.4 at 4.5 eV, 5.9 at 6.5 eV and 7.2 at 8.1 eV.", "Sunlight (AM1.5G) offers 1.1 mA/cm² above the band gap of 3.19 eV, of which a film 500 nm thick on a mirror, with no reflection at its front, absorbs 1.0. With only the radiative loss of a perfect absorber with that gap, a film's efficiency would be 2.6%.", "Spin–orbit coupling, which is left out, narrows the least direct gap by 0.32 eV, and may move the onsets by as much. A solar cell's efficiency could be far from this one.", "The remaining notes are on the crystal's structure and ground state.", "Its volume ends 6% smaller than in the measured structure from which it began, which is beyond the usual error.", "The ground state's band edges weren't searched for again with spin–orbit coupling, so its gap with that may be too wide."]}, "run_times": {"this_property": ["HSE06 single point with band energies (24 atoms, 12 k-points, bands at 8 k-points): 64 s on 32 vCPUs (AMD EPYC).", "r²SCAN+rVV10 single point with independent-particle optics (24 atoms, 24 k-points, 12-point k-mesh for the optics, 320 bands, k·p interpolation between the k-points): 85 s on 16 vCPUs (AMD EPYC).", "r²SCAN+rVV10 single point with independent-particle optics (24 atoms, 24 k-points, 1 k-point for the optics, 60 empty bands): 36 s on 16 vCPUs (AMD EPYC).", "Together these used 66 vCPU-minutes."]}}